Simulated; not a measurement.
{"formula": "Mn9Co4Ga11", "space_group": "Cm", "property": "magnetic ground state among collinear orders", "method": {"name": "r²SCAN", "program": "dft", "known_error": "On metals of V to Ni other than oxides and halides in our tests, it told rightly whether a magnet has a net moment or is an antiferromagnet in 82 of 96, made strong magnets' net moments 14% too large on average, and gave moments to 13 of 22 that have no magnetic order. Its competing phases and elements may have used any of our builds. Put on one zero, their energies agreed within 0.13 meV per atom in nine of ten, but about one magnetic run in fifty ended in another state."}, "notes": ["The moments are spins alone, and a site's is that within a sphere whose radius is about 0.4 of its atom's shortest bond.", "A label such as Mn6 counts that element's sites, in the structure's order.", "The polarisation is averaged over about 0.1 eV.", "Moments that are too large can reverse the polarisation's sign, as they do in iron.", "The crystal's structure is within 0.1 Å of space group C2/m.", "r²SCAN puts the magnetic metals Cr, Fe and Co too low in energy beside many of their compounds, so one that has been made can seem unstable, most of all where that element is among its competing phases.", "In our tests r²SCAN made most magnetic metals' net moments too large, a few by over half. A weak moment can be several times too large, and even a large one may not be real.", "r²SCAN's large moments on Mn made several metals' volumes over 5% too large in our tests."], "caution": "Some of these results are doubtful; see the notes after them.", "structure": {"cell": {"a": 22.264, "b": 5.636, "c": 12.799, "beta": 124.3}, "sites": [["Mn", "2a", 0, 0, 0], ["Mn", "2a", 0.0017, 0, 0.6973], ["Mn", "2a", 0.0145, 0, 0.5047], ["Mn", "2a", 0.1623, 0, 0.1248], ["Mn", "2a", 0.1839, 0, 0.4359], ["Mn", "2a", 0.2477, 0, 0.8508], ["Mn", "2a", 0.3133, 0, 0.2585], ["Mn", "2a", 0.3347, 0, 0.5682], ["Mn", "2a", 0.4826, 0, 0.188], ["Mn", "2a", 0.4953, 0, 0.9954], ["Mn", "2a", 0.4981, 0, 0.6927], ["Mn", "2a", 0.514, 0, 0.5039], ["Mn", "2a", 0.6643, 0, 0.12], ["Mn", "2a", 0.6837, 0, 0.4373], ["Mn", "2a", 0.7512, 0, 0.847], ["Mn", "2a", 0.8135, 0, 0.257], ["Mn", "2a", 0.833, 0, 0.5725], ["Mn", "2a", 0.9831, 0, 0.187], ["Co", "2a", 0.1431, 0, 0.887], ["Co", "2a", 0.1485, 0, 0.5929], ["Co", "2a", 0.3491, 0, 0.1023], ["Co", "2a", 0.3549, 0, 0.8081], ["Co", "2a", 0.644, 0, 0.8892], ["Co", "2a", 0.6483, 0, 0.5924], ["Co", "2a", 0.8493, 0, 0.1011], ["Co", "2a", 0.8542, 0, 0.8064], ["Ga", "4b", 0.0674, 0.2511, 0.9165], ["Ga", "4b", 0.0719, 0.2494, 0.403], ["Ga", "4b", 0.0945, 0.253, 0.2133], ["Ga", "4b", 0.1159, 0.2516, 0.7116], ["Ga", "4b", 0.2435, 0.2499, 0.0377], ["Ga", "4b", 0.2485, 0.2521, 0.3467], ["Ga", "4b", 0.2543, 0.249, 0.6566], ["Ga", "4b", 0.381, 0.2498, 0.9815], ["Ga", "4b", 0.4027, 0.2524, 0.4799], ["Ga", "4b", 0.4251, 0.2506, 0.2892], ["Ga", "4b", 0.4293, 0.2502, 0.7749]], "relaxed_in": "r²SCAN", "starting_structure": "a calculated one from the Alexandria database"}, "values": {"magnetic_order": "ferrimagnetic", "kind_of_order_is_decided_in_this_method": false, "net_moment_μB_per_formula_unit": 0.09, "magnetisation_T": 0.003, "site_moments_μB": {"Mn6": 3.77, "Mn15": -3.75, "Mn3": -3.52, "Mn12": 3.54, "Mn9": 3.5, "Mn18": -3.53, "Mn10": -3.74, "Mn1": 3.72, "Mn2": 3.72, "Mn11": -3.71, "Mn16": -3.54, "Mn7": 3.56, "Mn14": 3.53, "Mn5": -3.58, "Mn13": 3.83, "Mn4": -3.81, "Mn17": -3.81, "Mn8": 3.79, "Co2": -1.09, "Co6": 1.0, "Co3": 1.05, "Co7": -0.75, "Co4": -0.69, "Co8": -0.81, "Co1": 0.77, "Co5": 0.74}, "spin_polarisation_at_fermi_level_percent": 0, "list_of_orders": [{"order": "spins opposed in none of the Mn–Mn pairs at 2.70 Å, none at 2.79 Å, all at 3.53 Å and none at 4.66 Å", "energy_meV_per_magnetic_atom": -10.9}, {"order": "spins opposed in none of the Mn–Mn pairs at 2.70 Å, none at 2.79 Å, all at 3.53 Å and all at 4.66 Å", "energy_meV_per_magnetic_atom": -10.0}, {"order": "spins opposed in none of the Mn–Mn pairs at 2.70 Å, none at 2.79 Å, half at 3.53 Å and none at 4.66 Å", "energy_meV_per_magnetic_atom": -9.4}, {"order": "spins opposed in none of the Mn–Mn pairs at 2.70 Å, all at 2.79 Å, all at 3.53 Å and half at 4.66 Å", "energy_meV_per_magnetic_atom": -8.4}, {"order": "spins opposed in all of the Mn–Mn pairs at 2.70 Å, all at 2.79 Å, none at 3.53 Å and half at 4.66 Å", "energy_meV_per_magnetic_atom": -2.1}, {"order": "the ground state's order (spins opposed in all of the Mn–Mn pairs at 2.70 Å, all at 2.79 Å, half at 3.53 Å and half at 4.66 Å)", "energy_meV_per_magnetic_atom": -0.7}, {"order": "parallel spins", "energy_meV_per_magnetic_atom": 0}]}, "ground_state": {"method": "r²SCAN", "program": "dft", "energy_above_hull_meV_per_atom": 98}, "notes_on_the_results": {"notes": ["By their coarse meshes of k-points, the list's energies can be several meV off.", "The crystal's relaxation began in space group Cmmm with 24 atoms in the primitive cell, and didn't keep that symmetry.", "The magnetic order is undecided, since the lowest states are too close to rank with confidence. One of them has a net moment of 3.4 μB per formula unit, and the values are for another. Spins are parallel out to 2.54 Å, and opposed in all of the Mn1–Mn18 pairs at 2.62 Å and in all of the Mn11–Mn12 pairs at 2.63 Å.", "This is the lowest state found from 90 collinear starts. The list's distances and energies, per Mn or Co atom, are from rougher runs with fewer k-points, on the structure relaxed from parallel spins. With the two compared states relaxed and with the full k-points, this state lies 33 meV per Mn or Co atom below parallel spins. The order that is lowest in the list ends 13.0 meV per Mn or Co atom above this one. The list leaves out further states, from −5.7 up.", "This order ends lower than in the list, after a relaxation that strains the crystal by up to 3.0% and shifts atoms by up to 0.28 Å."]}}